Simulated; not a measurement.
{"formula": "C13H14FIN2", "space_group": "P-1", "property": "effective masses", "method": {"name": "r²SCAN+rVV10 without spin–orbit coupling or phonons, as the bare bands' conductivity masses, averaged over each edge's carriers at 300 K", "program": "The DFT code and BoltzTraP2 26.3.1"}, "notes": ["A carrier's mass is the harmonic mean over directions.", "The distance to the next band is the least at one k-point, among the states within 0.1 eV of the edge.", "A density-of-states mass gives the effective density of states at 300 K, and can lie under the conductivity mass where a band isn't parabolic.", "Values are capped at 50 mₑ. A heavier mass is only rough, and the interpolation's noise can make it far too light.", "Coordinates of k are in the reciprocal axes of the conventional cell.", "The remaining notes are on the crystal's structure and ground state.", "In a crystal of molecules, the gap in r²SCAN+rVV10 was typically 35 to 45% narrower than by G₀W₀ in our tests."], "values": {"electron_mass_mₑ": 7.7, "electron_masses_by_direction_mₑ": {"at 5° from [01−1]": 3.9, "at 12° from [011]": 10, "at 7° from the normal to the bc plane": 29}, "electron_density_of_states_mass_mₑ": 8.9, "effective_density_of_conduction_states_at_300_K_per_cm3": 6.7e+20, "conduction_bottom_at": "near k = (−0.1, 0.21, 0.39)", "distance_to_the_next_conduction_band_eV": 0.06, "hole_mass_mₑ": 28, "hole_masses_by_direction_mₑ": {"at 2° from a": 15, "at 7° from [01−1]": 30, "at 9° from [011]": "over 50"}, "hole_density_of_states_mass_mₑ": 13, "effective_density_of_valence_states_at_300_K_per_cm3": 1.2e+21, "valence_top_at": "zone-boundary point k = (0.5, 0, 0)", "distance_to_the_next_valence_band_eV": 0.1}, "structure": {"cell": {"a": 7.305, "b": 9.159, "c": 9.814, "alpha": 75.15, "beta": 85.22, "gamma": 79.27}, "sites": [["C", "2i", 0.0076, 0.1243, 0.3031], ["C", "2i", 0.0396, 0.1782, 0.9062], ["C", "2i", 0.0263, 0.696, 0.3802], ["C", "2i", 0.043, 0.603, 0.7888], ["C", "2i", 0.0811, 0.2559, 0.2285], ["C", "2i", 0.1392, 0.775, 0.1427], ["C", "2i", 0.1553, 0.2571, 0.666], ["C", "2i", 0.1885, 0.195, 0.8087], ["C", "2i", 0.1761, 0.7117, 0.2834], ["C", "2i", 0.1758, 0.8599, 0.6474], ["C", "2i", 0.2243, 0.6016, 0.736], ["C", "2i", 0.3333, 0.3857, 0.1094], ["C", "2i", 0.384, 0.1007, 0.2035], ["H", "2i", -0.0013, 0.4956, 0.8416], ["H", "2i", 0.0604, 0.1301, 1.0178], ["H", "2i", 0.0525, 0.6469, 0.491], ["H", "2i", 0.0917, 0.011, 0.3232], ["H", "2i", 0.2319, 0.9609, 0.5889], ["H", "2i", 0.2457, 0.4585, 0.0245], ["H", "2i", 0.3299, 0.1594, 0.845], ["H", "2i", 0.3183, 0.6762, 0.3174], ["H", "2i", 0.3198, 0.493, 0.7496], ["H", "2i", 0.3371, 0.0192, 0.1551], ["H", "2i", 0.3437, 0.4517, 0.1863], ["H", "2i", 0.3948, 0.0491, 0.3168], ["H", "2i", 0.4719, 0.3543, 0.065], ["H", "2i", 0.5221, 0.1185, 0.1602], ["N", "2i", 0.2588, 0.2469, 0.175], ["N", "2i", 0.294, 0.7263, 0.6659], ["I", "2i", 0.3823, 0.277, 0.5177], ["F", "2i", 0.2851, 0.7919, 0.0483]], "relaxed_in": "r²SCAN+rVV10", "starting_structure": "a measured one from the Crystallography Open Database"}, "ground_state": {"method": "r²SCAN+rVV10", "program": "dft", "energy_above_hull_meV_per_atom": 258, "magnetic_order": "none"}, "notes_on_the_results": {"notes": ["Holes, whose edge lies at the zone-boundary point k = (0.5, 0, 0): 15.0 mₑ at 2° from a, 30.2 at 7° from [01−1] and 170 at 9° from [011], with a harmonic mean of 28.4. Their density-of-states mass, with all bands and valleys, is 13.4 mₑ. At the edge's own wavevector, the next band lies 0.21 eV lower. Among the states within 0.1 eV of the edge, that vertical distance falls to about 0.10 eV."], "on_the_method": {"known_error": "We have no test on crystals of molecules or on bands as narrow as its electrons' and holes', whose masses depend strongly on the functional, and whose real carriers often hop as small polarons."}}, "run_times": {"this_property": ["r²SCAN+rVV10 single point with band energies, 6 runs (62 atoms, 18 k-points): from 10 s (bands at 2 k-points) to 97 s (bands at 320 k-points) on 16 vCPUs (Intel Xeon), summing to 5.1 min.", "BoltzTraP2, band interpolation and Boltzmann transport (62 atoms, 6 bands, 403 irreducible k-points): 4 s on 4 vCPUs (AMD EPYC).", "Together these used 82 vCPU-minutes."]}}